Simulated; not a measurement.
{"formula": "CoAsS", "space_group": "Pca2_1", "property": "lattice thermal conductivity", "of": {"temperature_K": 300}, "method": {"name": "the phonons' Boltzmann equation with three-phonon, four-phonon and isotope scattering, and wave-like tunnelling between branches, on forces from r²SCAN", "program": "The DFT code, phono3py 4.13 and FourPhonon 1.3, with our own scripts for the force constants", "known_error": "In our test of r²SCAN near 300 K on 44 crystals that are bonded in three dimensions, it lay typically 13% above single crystals' measured values and 50% above polycrystals', and one in ten was off by a factor of 2."}, "notes": ["The crystal is taken as perfectly ordered, and any mixing of its elements on one kind of site, as in a solid solution, would usually lower the conductivity, and greatly if their masses differ widely.", "The conductivity is a mean over directions, for the perfect lattice as it is at 0 K, whether or not that survives to this temperature.", "The force constants were fitted to the forces in 118 randomly displaced supercells, with Born charges found by perturbation theory with r²SCAN.", "The strongest bonds set the cubic forces' share, which says little of a loosely held atom.", "The carriers' medians are weighted by the heat that each mode carries, and that of the free path needn't be the product of the other two. These medians follow whichever modes still carry the heat, so more scattering can raise them.", "Branches are counted from the lowest at each wavevector.", "The phonons' mesh has 729 wavevectors, and a listed mode's share of the heat is that of all its equivalent wavevectors together. The modes nearest Γ also stand for the longer waves that the mesh misses, so their shares, and those of the lowest frequencies, depend on the mesh.", "The grains' walls are taken to scatter every phonon. The values by axis within one grain have the bulk crystal's tunnelling.", "Wavevectors q are in the reciprocal axes of the conventional cell.", "The remaining notes are on the crystal's structure and ground state.", "A real form can lie above another if it is made at high pressure or temperature. DFT can also misrank two forms, as r²SCAN puts rutile above anatase, and hcp Co above bcc.", "The gap in r²SCAN is typically 20 to 30% too narrow, by our tests."], "caution": "The crystal's structure or ground state is in some doubt; see the notes after the results.", "structure": {"cell": {"a": 5.561, "b": 5.567, "c": 5.556}, "sites": [["Co", "4a", 0.0051, 0.2408, 0], ["As", "4a", 0.1198, 0.6305, 0.1178], ["S", "4a", 0.1175, 0.1307, 0.3808]], "relaxed_in": "r²SCAN", "starting_structure": "a measured one from the Crystallography Open Database"}, "values": {"conductivity_W_per_m_K": 29, "conductivity_by_axis_W_per_m_K": {"a": 30, "b": 26, "c": 32}, "isotopically_pure_conductivity_W_per_m_K": 30, "conductivity_in_100_nm_grains_W_per_m_K": 16, "conductivity_by_axis_within_one_100_nm_grain_W_per_m_K": {"a": 16, "b": 14, "c": 18}, "frequency_below_which_heat_is_carried_in_100_nm_grains_cm-1": {"50%": 128, "90%": 246}, "percent_of_heat_by_the_lowest_three_branches_in_100_nm_grains": 62, "lattice_thermal_diffusivity_mm2_per_s": 12, "isochoric_heat_capacity_MJ_per_m3_K": 2.5, "heat_carriers": {"median_free_path_nm": 76, "median_speed_km_per_s": 3.7, "median_lifetime_ps": 21, "percent_of_heat_capacity_that_carries_half_the_heat": 2.2}, "frequency_below_which_heat_is_carried_cm-1": {"50%": 106, "90%": 209}, "percent_of_heat_by_frequency_cm-1": {"0 to 50": 15, "50 to 100": 30, "100 to 150": 33, "150 to 200": 11, "200 to 250": 6, "250 to 300": 4, "over 300": 1}, "percent_of_heat_by_branch": {"1": 29, "2": 24, "3": 22, "4": 5, "5": 3, "6": 1, "7 to 36": 15}, "modes_that_carry_the_most_heat": [{"branch": 3, "at": "q = (1/9, 1/9, 1/9)", "equivalent_wavevectors": 8, "frequency_cm-1": 75, "speed_km_per_s": 6.2, "lifetime_ps": 36, "percent_of_heat": 1.8}, {"branch": 3, "at": "q = (1/9, 0, 1/9)", "equivalent_wavevectors": 4, "frequency_cm-1": 63, "speed_km_per_s": 6.5, "lifetime_ps": 44, "percent_of_heat": 1.3}, {"branch": 3, "at": "q = (0, 1/9, 1/9)", "equivalent_wavevectors": 4, "frequency_cm-1": 63, "speed_km_per_s": 6.5, "lifetime_ps": 41, "percent_of_heat": 1.2}, {"branch": 1, "at": "q = (0, 1/9, 1/9)", "equivalent_wavevectors": 4, "frequency_cm-1": 36, "speed_km_per_s": 3.9, "lifetime_ps": 110, "percent_of_heat": 1.2}, {"branch": 3, "at": "q = (1/9, 1/9, 0)", "equivalent_wavevectors": 4, "frequency_cm-1": 63, "speed_km_per_s": 6.5, "lifetime_ps": 39, "percent_of_heat": 1.2}, {"branch": 1, "at": "q = (1/9, 1/9, 0)", "equivalent_wavevectors": 4, "frequency_cm-1": 37, "speed_km_per_s": 3.9, "lifetime_ps": 100, "percent_of_heat": 1.2}, {"branch": 2, "at": "q = (0, 1/9, 0)", "equivalent_wavevectors": 2, "frequency_cm-1": 26, "speed_km_per_s": 3.9, "lifetime_ps": 180, "percent_of_heat": 1.2}, {"branch": 1, "at": "q = (1/9, 0, 1/9)", "equivalent_wavevectors": 4, "frequency_cm-1": 38, "speed_km_per_s": 4.0, "lifetime_ps": 98, "percent_of_heat": 1.1}], "heat_capacity_weighted_anharmonic_linewidth_percent_of_frequency": 0.23, "cubic_forces_at_classical_thermal_displacements_percent_of_harmonic": 11, "four_phonon_percent_of_heat_carrying_phonons_scattering": 3, "tunnelling_percent_of_conductivity": 0}, "ground_state": {"method": "r²SCAN", "program": "dft", "energy_above_hull_meV_per_atom": 6, "magnetic_order": "none"}, "notes_on_the_results": {"notes": ["The conductivity would be 5% higher without four-phonon scattering, and 2% lower in the relaxation-time approximation.", "Our own correction for the longest sound waves, which phono3py's mesh samples poorly, gives 9% of the conductivity.", "By the fitted force constants, the lowest optical mode at Γ is 160 cm⁻¹, moving the atoms mostly along c, with 66% of its kinetic energy on As and 25% on Co; and the lowest mode of the waves that double the cell, at q = (0, 1/2, 0), is 105 cm⁻¹, moving the atoms mostly along c, with 63% of its kinetic energy on As and 29% on Co.", "A separate calculation of its harmonic spectrum, by frozen waves, found no imaginary mode at its own wavevectors.", "The remaining notes are on the crystal's structure and ground state.", "The crystal lies 6 meV per atom above another structure of this formula, one from the Materials Project in space group Pmn2_1."]}, "run_times": {"this_property": ["Drawing of randomly displaced supercells: 2 s on 4 vCPUs (AMD EPYC).", "r²SCAN single point, 116 runs: from 12 s (36 atoms, 18 k-points) to 38 s (60 atoms, 12 k-points) on 16 vCPUs, summing to 39 min.", "r²SCAN single point, 6 runs (36 atoms, 9 k-points): 33 to 34 s each on 4 vCPUs (AMD EPYC), summing to 3.4 min.", "r²SCAN DFPT permittivity and Born charges with their ground state (12 atoms, 128 k-points, further k-points of its own for the field's response): 37 s on 16 vCPUs (AMD EPYC).", "phono3py and FourPhonon, phonon Boltzmann transport with three-phonon scattering and randomly sampled four-phonon processes, after a fit of force constants to given forces (12 atoms, 729 three-phonon q-points): 3.7 min on 16 vCPUs (Intel Xeon).", "Together these used 12 vCPU-hours."]}}